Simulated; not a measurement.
{"formula": "Sr3InP3", "space_group": "Cmce", "property": "electric field gradients and quadrupole couplings", "method": {"name": "r²SCAN+rVV10", "program": "dft", "known_error": "In our tests on 74 crystals, 83 quadrupole couplings of various elements lay typically 10% from the measured ones, and within 25% four times in five, though small ones can be far off."}, "notes": ["The gradients are for atoms at rest. Vzz is the tensor's principal value of largest size. A coupling is the size of eQVzz/h, for the isotope's tabulated quadrupole moment Q (Stone, IAEA, INDC(NDS)-0833, 2021). A site's number counts its element's sites in the structure's order.", "Spin–orbit coupling is left out, which can move the gradients at and beside In. In our tests it moved some heavy elements' by next to nothing, and Bi's in Bi₂Se₃ by over half."], "caution": "The crystal's structure or ground state is in some doubt; see the notes after the results.", "structure": {"cell": {"a": 18.961, "b": 6.71, "c": 12.452}, "sites": [["Sr", "8f", 0, 0.1669, 0.1493], ["Sr", "16g", 0.178, 0.1771, 0.8681], ["In", "8d", 0.4111, 0, 0], ["P", "8f", 0, 0.2199, 0.3934], ["P", "16g", 0.1613, 0.2229, 0.6235]], "relaxed_in": "r²SCAN+rVV10", "starting_structure": "a guess, made by putting other elements into another crystal's structure, and relaxing or resizing it with learned potentials"}, "values": {"sites": {"Sr1": {"Vzz_1e21_V_per_m2": 4.64, "asymmetry": 0.07, "isotope": "87Sr", "quadrupole_coupling_size_MHz": 34.2, "highest_NQR_line_MHz": 5.7}, "Sr2": {"Vzz_1e21_V_per_m2": -3.31, "asymmetry": 0.68, "isotope": "87Sr", "quadrupole_coupling_size_MHz": 24.4, "highest_NQR_line_MHz": 3.91}, "In": {"Vzz_1e21_V_per_m2": -6.08, "asymmetry": 0.67, "Vzz_axis": "at 33° to its shortest bond (to P)", "isotope": "115In", "quadrupole_coupling_size_MHz": 114, "highest_NQR_line_MHz": 18.2}, "P1": {"Vzz_1e21_V_per_m2": -5.67, "asymmetry": 0.26}, "P2": {"Vzz_1e21_V_per_m2": 6.11, "asymmetry": 0.27}}}, "ground_state": {"method": "r²SCAN+rVV10", "program": "dft", "energy_above_hull_meV_per_atom": 48, "magnetic_order": "none"}, "notes_on_the_results": {"notes": ["By Löwdin's projections, In's p orbital along the axis of Vzz holds 0.65 electrons, and the two across it 0.61 each on average. These counts move charge from anions to cations, so they compare only between sites with like neighbours, and to about 0.03 electron. In our tests an imbalance of under 0.2 electron followed the gradient poorly.", "The remaining notes are on the crystal's structure and ground state.", "The crystal lies 48 meV per atom above another structure of this formula, a measured one (COD 7222864) in space group Pnma.", "At its size, the gap in r²SCAN+rVV10 is typically 20 to 40% too narrow, by our tests, and can be under half the real one."]}, "run_times": {"this_property": ["r²SCAN+rVV10 single point with electric field gradients (28 atoms, 48 k-points): 19 s on 16 vCPUs (AMD EPYC).", "r²SCAN+rVV10 single point (28 atoms, 48 k-points): 33 s on 16 vCPUs (AMD EPYC).", "Together these used 14 vCPU-minutes."]}}